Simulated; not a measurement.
{"formula": "Y4RuSe3", "space_group": "Cmmm", "property": "band gap", "method": {"name": "HSE06, without phonons or spin–orbit coupling", "program": "dft", "known_error": "In our tests HSE06 closed several narrow gaps, of up to 0.3 eV, and an optical one of 0.75 eV. A zero can also be false where the real crystal has a lower symmetry."}, "notes": ["The calculation keeps the crystal's symmetry, so it could miss a gap that needs orbitals or charges to order, or atoms to pair."], "structure": {"cell": {"a": 8.507, "b": 11.568, "c": 3.975}, "sites": [["Y", "4g", 0.2604, 0, 0], ["Y", "4j", 0, 0.2765, 0.5], ["Ru", "2c", 0.5, 0, 0.5], ["Se", "2d", 0, 0, 0.5], ["Se", "4e", 0.25, 0.25, 0]], "relaxed_in": "r²SCAN", "starting_structure": "a calculated one from the Alexandria database"}, "values": {"band_gap_eV": 0.0}, "ground_state": {"method": "r²SCAN", "program": "dft", "energy_above_hull_meV_per_atom": 43, "band_gap_eV": 0.0, "magnetic_order": "none"}, "run_times": {"this_property": ["HSE06 single point with band energies (8 atoms, 105 k-points, bands at 12 k-points): 31 s on 16 vCPUs (AMD EPYC).", "HSE06 single point (8 atoms, 105 k-points): 25 s on 16 vCPUs (AMD EPYC).", "Together these used 15 vCPU-minutes."]}}